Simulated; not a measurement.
{"material": "amorphous Ti₀.₆P₀.₄O₂.₂ on 4H-SiC", "family": "amorphous insulators on GaN and silicon carbide", "design": {"channel": "4H-SiC", "host": "Ti", "guest": "P", "share": 0.4, "nitrogen": 0}, "what": "one cell of amorphous Ti₀.₆P₀.₄O₂.₂", "formula": "Ti21O77P14", "method": "Quenched from the melt with the learned potential PET-MAD, which also gave the vibrations, and relaxed with its cell in r²SCAN (our DFT code). The gap with vibrations is from one snapshot, so its difference from the gap at rest is noisy. A gap is at Γ. It passes over one filled level for every 20 anions, and up to as many empty ones that are spread over fewer than ten atoms. The optical permittivity is from r²SCAN in VASP.", "check_against_measurements": {"summary": "Barriers for holes were compared with 18 photoemission values from three groups, mostly of simple oxides on GaN. A change of insulator within one group's values was 0.63 eV off, against 1.03 eV for predicting no change, but among the metal oxides alone it was hardly better than predicting no change. Barriers for electrons failed the same check (1.6 eV off, no better than no change), and oxynitrides, the interface's own dipole and the other properties are unchecked.", "properties": {"barrier for holes": {"bar": "missed, with an error in a change of 0.63 eV, where 0.5 was allowed and predicting no change gives 1.03", "least_change_taken_as_resolved": "0.65 eV"}}, "failed": {"barrier for electrons": "an error in a change of 1.63 eV, against a bar of 0.50 and 1.60 for predicting no change"}}, "known_limit": "Against 12 measured cases on GaN and SiC, ten of this method's conduction edges were within about 0.8 eV, as often high as low. MgO's was about 3 eV too low, and that of an oxide of Al and Ti 1.5 eV too high. So a change in the barrier for electrons between insulators was no better than predicting none.", "caveats": ["By our own rule, a cell is partly crystallised if its cations' strongest Bragg peak is over half a perfect crystal's. Glassy ones have 0.15 to 0.4 of it, and some lie between.", "The hybrid's gaps of these glasses can miss those of real films by about 2 eV either way. Silica's is 9.9 eV against a measured 8.9 (Afanas'ev and Stesmans, 2000), and MgO's barriers on GaN are 2.3 eV for holes and 0.1 for electrons, against a measured 1.2 and 2.8 (Supardan and colleagues, 2019)."], "quench_ps": 14.1, "partly_crystallised": false, "density_g_cm3": 2.41, "optical_permittivity_zz": 3.11, "gap_ev": {"r2scan": 3.531, "hse06": 4.872, "dielectric_dependent_pbe0": 6.378, "dielectric_dependent_pbe0_with_vibrations": 6.073}, "cations": {"P": {"anions_around": 4.0, "median_bond_angstrom": 1.531}, "Ti": {"anions_around": 5.048, "median_bond_angstrom": 1.904}}, "largest_force_left_ev_angstrom": 0.034, "structure_from_learned_potential": {"lattice_angstrom": [[12.215, 0.0, 0.0], [0.0, 12.215, 0.0], [0.0, 0.0, 12.215]], "sites_fractional": [["O", 0.4974, 0.2946, 0.3467], ["O", 0.9501, 0.9537, 0.3954], ["O", 0.9005, 0.7609, 0.4314], ["O", 0.4338, 0.4847, 0.2317], ["Ti", 0.0357, 0.9039, 0.6902], ["Ti", 0.3907, 0.0232, 0.1451], ["P", 0.9946, 0.8418, 0.4308], ["Ti", 0.0253, 0.4737, 0.562], ["O", 0.4469, 0.0598, 0.9869], ["O", 0.4898, 0.1237, 0.2178], ["O", 0.0826, 0.8076, 0.3496], ["Ti", 0.2721, 0.0572, 0.6754], ["O", 0.2149, 0.8017, 0.1694], ["O", 0.2108, 0.1598, 0.5678], ["O", 0.7779, 0.2694, 0.411], ["Ti", 0.9559, 0.0376, 0.2623], ["P", 0.7886, 0.3745, 0.4863], ["O", 0.0349, 0.8072, 0.8062], ["O", 0.6759, 0.9621, 0.584], ["P", 0.7877, 0.6808, 0.1775], ["O", 0.2714, 0.7392, 0.6268], ["P", 0.1772, 0.0804, 0.0139], ["O", 0.1501, 0.3058, 0.1631], ["Ti", 0.8398, 0.6173, 0.427], ["O", 0.1812, 0.6416, 0.0059], ["O", 0.5379, 0.8876, 0.8842], ["Ti", 0.3688, 0.8244, 0.5219], ["O", 0.7433, 0.4838, 0.7501], ["O", 0.2887, 0.8136, 0.4045], ["O", 0.8873, 0.9724, 0.1399], ["O", 0.3893, 0.6119, 0.0633], ["O", 0.7209, 0.9976, 0.8131], ["O", 0.654, 0.1071, 0.4235], ["Ti", 0.9318, 0.7519, 0.8964], ["O", 0.4332, 0.4945, 0.4543], ["O", 0.3467, 0.0008, 0.8122], ["O", 0.8241, 0.0974, 0.3197], ["O", 0.9643, 0.5302, 0.6851], ["O", 0.062, 0.0986, 0.0422], ["Ti", 0.374, 0.1527, 0.8676], ["Ti", 0.6214, 0.0062, 0.9111], ["Ti", 0.3728, 0.3875, 0.3582], ["O", 0.2348, 0.4396, 0.2953], ["O", 0.3725, 0.4951, 0.8799], ["O", 0.9164, 0.6664, 0.1726], ["O", 0.2293, 0.1527, 0.9255], ["O", 0.3288, 0.9529, 0.5896], ["O", 0.3464, 0.5463, 0.6343], ["Ti", 0.2973, 0.6275, 0.9213], ["O", 0.8324, 0.1092, 0.53], ["Ti", 0.6223, 0.4239, 0.6972], ["Ti", 0.7735, 0.0308, 0.6614], ["O", 0.0975, 0.5055, 0.1531], ["O", 0.139, 0.0034, 0.7157], ["O", 0.7278, 0.6241, 0.091], ["O", 0.4434, 0.1077, 0.4184], ["O", 0.785, 0.6282, 0.5644], ["Ti", 0.1485, 0.1699, 0.2505], ["P", 0.7743, 0.1401, 0.4249], ["O", 0.55, 0.1343, 0.8279], ["O", 0.9059, 0.9662, 0.6914], ["Ti", 0.4002, 0.9161, 0.9285], ["O", 0.2049, 0.9571, 0.9835], ["P", 0.4419, 0.1822, 0.3191], ["O", 0.5637, 0.433, 0.8498], ["O", 0.9587, 0.6099, 0.9566], ["O", 0.1412, 0.2271, 0.3921], ["Ti", 0.832, 0.5919, 0.7007], ["O", 0.0026, 0.1763, 0.2436], ["O", 0.8439, 0.8494, 0.9775], ["O", 0.7004, 0.1685, 0.6911], ["Ti", 0.2124, 0.8819, 0.2945], ["P", 0.577, 0.1734, 0.7093], ["O", 0.2861, 0.4399, 0.0965], ["O", 0.2524, 0.1025, 0.119], ["P", 0.1929, 0.2629, 0.5019], ["O", 0.1169, 0.346, 0.5572], ["O", 0.225, 0.614, 0.7816], ["O", 0.4845, 0.4339, 0.0411], ["Ti", 0.5522, 0.0202, 0.5033], ["P", 0.4601, 0.4125, 0.913], ["O", 0.6941, 0.3716, 0.5681], ["P", 0.8002, 0.9044, 0.0809], ["P", 0.4467, 0.5669, 0.5547], ["P", 0.2414, 0.6233, 0.6579], ["O", 0.5437, 0.5303, 0.625], ["O", 0.5135, 0.0992, 0.6307], ["O", 0.4973, 0.8915, 0.4711], ["O", 0.4555, 0.6858, 0.5271], ["P", 0.4016, 0.5006, 0.115], ["O", 0.3376, 0.1859, 0.7336], ["O", 0.777, 0.4699, 0.4075], ["Ti", 0.1904, 0.8083, 0.0275], ["O", 0.7662, 0.8142, 0.1667], ["O", 0.5404, 0.2916, 0.6954], ["O", 0.0433, 0.7836, 0.032], ["O", 0.0453, 0.8487, 0.5471], ["P", 0.1859, 0.4222, 0.181], ["O", 0.4006, 0.8911, 0.081], ["O", 0.9747, 0.5524, 0.4493], ["O", 0.1173, 0.0143, 0.2731], ["O", 0.3264, 0.2289, 0.2889], ["O", 0.7596, 0.6589, 0.298], ["O", 0.3015, 0.3256, 0.479], ["O", 0.8364, 0.7073, 0.7938], ["Ti", 0.0304, 0.6316, 0.0772], ["O", 0.8988, 0.372, 0.5438], ["O", 0.1514, 0.5725, 0.5907], ["O", 0.3288, 0.9746, 0.2681], ["O", 0.7007, 0.9739, 0.0475], ["O", 0.4177, 0.2968, 0.9134], ["O", 0.3139, 0.7764, 0.9186]]}, "structure_after_r2scan": {"lattice_angstrom": [[12.81, -0.008, -0.316], [-0.008, 12.015, 0.027], [-0.316, 0.027, 11.963]], "sites_fractional": [["O", 0.5071, 0.3034, 0.3711], ["O", 0.955, 0.9424, 0.4022], ["O", 0.9286, 0.7375, 0.4113], ["O", 0.43, 0.4818, 0.2323], ["Ti", 0.0398, 0.9012, 0.6994], ["Ti", 0.379, 0.0559, 0.1535], ["P", 0.0074, 0.8303, 0.4335], ["Ti", 0.0248, 0.4492, 0.5671], ["O", 0.403, 0.0955, 0.9905], ["O", 0.4949, 0.1267, 0.2341], ["O", 0.102, 0.817, 0.3633], ["Ti", 0.2635, 0.0554, 0.6618], ["O", 0.2105, 0.8345, 0.1471], ["O", 0.2123, 0.1427, 0.5346], ["O", 0.765, 0.2534, 0.4233], ["Ti", 0.9463, 0.0324, 0.2707], ["P", 0.7903, 0.3598, 0.4979], ["O", 0.0596, 0.821, 0.8356], ["O", 0.6786, 0.9433, 0.5859], ["P", 0.7989, 0.6615, 0.169], ["O", 0.2556, 0.7225, 0.5834], ["P", 0.1629, 0.1056, 0.0085], ["O", 0.1374, 0.3207, 0.1512], ["Ti", 0.8539, 0.5985, 0.4214], ["O", 0.1736, 0.6577, 0.9893], ["O", 0.5214, 0.9015, 0.8989], ["Ti", 0.3643, 0.8202, 0.5125], ["O", 0.741, 0.5029, 0.7605], ["O", 0.3037, 0.817, 0.3783], ["O", 0.8963, 0.9647, 0.1374], ["O", 0.3756, 0.6184, 0.0693], ["O", 0.7229, 0.9513, 0.8085], ["O", 0.6523, 0.0869, 0.4234], ["Ti", 0.9418, 0.7564, 0.8925], ["O", 0.4245, 0.5036, 0.4566], ["O", 0.3309, 0.0168, 0.8131], ["O", 0.8152, 0.0827, 0.3229], ["O", 0.9635, 0.5099, 0.6898], ["O", 0.0586, 0.1361, 0.0504], ["Ti", 0.337, 0.1749, 0.8609], ["Ti", 0.6409, 0.9826, 0.9109], ["Ti", 0.3749, 0.3876, 0.3614], ["O", 0.2418, 0.4395, 0.2935], ["O", 0.3739, 0.5215, 0.8726], ["O", 0.9196, 0.6394, 0.1662], ["O", 0.2008, 0.1794, 0.9128], ["O", 0.3214, 0.9419, 0.5898], ["O", 0.345, 0.5432, 0.6386], ["Ti", 0.2932, 0.6501, 0.9218], ["O", 0.8281, 0.0864, 0.5343], ["Ti", 0.6302, 0.4276, 0.7097], ["Ti", 0.7784, 0.0071, 0.6662], ["O", 0.1155, 0.5254, 0.1543], ["O", 0.1339, 0.0094, 0.7022], ["O", 0.7353, 0.6166, 0.0754], ["O", 0.4533, 0.1142, 0.4375], ["O", 0.802, 0.6242, 0.5564], ["Ti", 0.1103, 0.1755, 0.2202], ["P", 0.7665, 0.1216, 0.4286], ["O", 0.5952, 0.1239, 0.8591], ["O", 0.9134, 0.9558, 0.7061], ["Ti", 0.3945, 0.9419, 0.9398], ["O", 0.171, 0.9825, 0.9718], ["P", 0.4557, 0.1908, 0.3363], ["O", 0.556, 0.4495, 0.8518], ["O", 0.9634, 0.6113, 0.9432], ["O", 0.1504, 0.2329, 0.361], ["Ti", 0.8448, 0.5863, 0.6976], ["O", 0.9746, 0.1778, 0.2425], ["O", 0.8454, 0.839, 0.9739], ["O", 0.7202, 0.1475, 0.7056], ["Ti", 0.2115, 0.8985, 0.2857], ["P", 0.6056, 0.16, 0.7349], ["O", 0.2832, 0.438, 0.0911], ["O", 0.238, 0.1228, 0.114], ["P", 0.1937, 0.2567, 0.481], ["O", 0.1129, 0.3238, 0.543], ["O", 0.2321, 0.641, 0.7723], ["O", 0.4713, 0.4394, 0.0378], ["Ti", 0.5557, 0.0143, 0.5183], ["P", 0.4528, 0.4305, 0.9034], ["O", 0.7058, 0.3711, 0.5829], ["P", 0.8116, 0.8908, 0.0821], ["P", 0.4421, 0.5668, 0.5651], ["P", 0.2395, 0.6161, 0.6475], ["O", 0.5372, 0.5197, 0.6313], ["O", 0.5329, 0.0872, 0.6599], ["O", 0.4914, 0.8921, 0.4818], ["O", 0.4548, 0.6897, 0.5482], ["P", 0.3931, 0.5018, 0.114], ["O", 0.3181, 0.1934, 0.7153], ["O", 0.7841, 0.4541, 0.413], ["Ti", 0.1669, 0.8273, 0.0049], ["O", 0.7895, 0.7989, 0.1702], ["O", 0.5747, 0.2813, 0.7234], ["O", 0.0323, 0.7838, 0.0463], ["O", 0.0402, 0.8306, 0.5601], ["P", 0.1903, 0.4295, 0.1773], ["O", 0.403, 0.923, 0.0958], ["O", 0.9801, 0.5233, 0.4468], ["O", 0.0971, 0.0188, 0.2607], ["O", 0.3484, 0.2396, 0.2913], ["O", 0.7717, 0.6351, 0.2895], ["O", 0.2949, 0.3269, 0.4789], ["O", 0.8693, 0.7198, 0.7664], ["Ti", 0.0318, 0.6325, 0.0733], ["O", 0.8994, 0.3475, 0.5525], ["O", 0.1511, 0.5438, 0.603], ["O", 0.3089, 0.0061, 0.2736], ["O", 0.7124, 0.9584, 0.054], ["O", 0.4071, 0.3151, 0.8869], ["O", 0.3034, 0.8035, 0.9284]]}, "run_times": ["r²SCAN and HSE06 on the channel's crystal in our DFT code (8 atoms): 8 s on 16 vCPUs (Intel Xeon).", "melt, quench and vibrations of the glass with PET-MAD, 6 runs (112 atoms): 2,794 to 4,199 s each on 4 vCPUs (AMD EPYC).", "r²SCAN relaxation of the glass in our DFT code, 6 runs (112 atoms): 216 to 617 s each on 16 vCPUs (AMD EPYC, Intel Xeon).", "levels of the glass in our DFT code, once with HSE06 and twice with dielectric-dependent PBE0, 6 runs (112 atoms): 343 to 1,052 s each on 16 vCPUs (AMD EPYC, Intel Xeon).", "melt and quench of the insulator on the channel with PET-MAD, 10 runs (276 atoms): 837 to 1,934 s each on 16 vCPUs (AMD EPYC, Intel Xeon).", "r²SCAN relaxation of the stack in our DFT code, 10 runs (372 atoms): 273 to 814 s each on 16 vCPUs (Intel Xeon)."]}